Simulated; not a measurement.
{"material": "amorphous Si₂Ta₂O₉ on Si", "family": "amorphous insulators on silicon, germanium and other cubic channels", "design": {"channel": "Si", "host": "Ta", "guest": "Si", "share": 0.5, "nitrogen": 0}, "what": "one periodic stack of amorphous Si₂Ta₂O₉ and Si(001), with two interfaces", "formula": "Ta18O97Si106", "method": "A stack is periodic, with two abrupt interfaces on Si(001), and has no native oxide, interlayer, hydrogen or fixed charge. The insulator has just enough extra anions to take the electrons of the faces' cut bonds. The insulator was melted and quenched between the faces by the learned potential PET-MAD, with every mass set to 25 u, under restraints that keep the channel whole, its back bonds free of anions, the anions apart and the film unpolarised. Then r²SCAN relaxed it for up to about eight steps at one k-point, with the channel's inner planes held, and lined up the two sides by the potentials at their atoms. The insulator's edges are medians over 6 cells of the glass alone, which PET-MAD quenched and r²SCAN relaxed. They are from PBE0 with 1/ε∞ of exact exchange, in one snapshot of PET-MAD's zero-point and 300 K vibrations. The channel's edges are HSE06's at r²SCAN's lattice, with the valence edge raised as spin–orbit coupling raises r²SCAN's. The code is our DFT code, but for the channel's lattice and spin–orbit shift and the glass's ε∞, which are VASP's.", "check_against_measurements": {"summary": "This method failed its check, against internal photoemission from one group on 12 channels and photoemission from seven groups on silicon. Between channels, a change in the insulator's conduction edge over the channel's valence edge was 0.68 eV off (root mean square), where 0.5 was allowed and predicting no change gives 0.70. A change of insulator was 0.69 eV off for electrons, against 0.64, and 0.87 for holes, against 0.92. Without silica, both were about twice as far off as predicting no change. Against internal photoemission, the conduction edges of insulators other than silica lay 0.5 eV too low on silicon, on average, and 0.5 eV too high on germanium. Barriers for holes were 0.7 eV too high on average, and Al₂O₃'s and HfO₂'s on silicon 0.9 to 2.3 eV too high. Nine of the alloy channels weren't compared, SiGe among them. The channel's gap, which the barrier for electrons subtracts, is unchecked, as are the density, the permittivity and the bonds.", "properties": {}}, "caveats": ["The potential feels no long-range field, and it sets where the ions near the interface end up, and so the interface's dipole. Melting eight pairs again in r²SCAN moved their mean barriers by up to 0.7 eV, and the standard errors leave that out.", "A stack has a gap if r²SCAN gives it over 0.3 eV at its one k-point. The others are averaged in, and the mean is unsound if they are the majority.", "By our own rule, a cell is partly crystallised if its cations' strongest Bragg peak is over half a perfect crystal's. Glassy ones have 0.15 to 0.4 of it, and some lie between.", "The hybrid's gaps of these glasses can miss those of real films by about 2 eV either way. Silica's is 9.9 eV against a measured 8.9 (Afanas'ev and Stesmans, 2000)."], "against_photoemission": "This very pair wasn't compared. In the check's Si₀.₆Hf₀.₄O₂ on Si, the insulator's conduction edge over the channel's valence edge is 0.28 eV above one group's measured value, and the barrier for holes is 1.22 eV above one group's measured value. In the check's SiO₂ on Si, the insulator's conduction edge over the channel's valence edge is 0.11 eV below the median of 3 series of measurements (whose values span 0.2 eV), and the barrier for holes is 1.13 eV above the median of 5 series of measurements (whose values span 0.5 eV). In the check's Ta₂O₅ on Si, the barrier for holes is 0.53 eV above one group's measured value. This design may miss by another amount.", "this_stack": {"electron_barrier_ev": 1.491, "hole_barrier_ev": 4.148, "r2scan_gap_at_one_k_point_ev": 0.969}, "mean_of_all_stacks": {"electron_barrier_ev": 0.954, "hole_barrier_ev": 4.686, "percent_with_a_gap": 60.0}, "partly_crystallised": false, "strongest_bragg_peak_of_the_cations": 0.252, "mean_atom_of_the_channel_faces": {"bonds_to_insulator_anions": 2.0, "bonds_to_insulator_cations": 0.0, "bonds_along_the_face": 0.0, "share_with_under_four_bonds": 0.0}, "largest_force_left_ev_angstrom": 0.089, "quench_ps": 13.8, "structure_from_learned_potential": {"lattice_angstrom": [[10.88, 0.0, 0.0], [0.0, 10.88, 0.0], [0.0, 0.0, 32.375]], "sites_fractional": [["Si", 0.026, 0.0345, 0.4205], ["Si", 0.2369, 0.2322, 0.4164], ["Si", 0.9762, 0.5069, 0.4194], ["Si", 0.2619, 0.7659, 0.4173], ["Si", 0.4648, 0.9782, 0.422], ["Si", 0.7808, 0.2901, 0.4283], ["Si", 0.5122, 0.5241, 0.4265], ["Si", 0.7202, 0.7293, 0.4216], ["Si", 0.1235, 0.3852, 0.3807], ["Si", 0.3738, 0.1219, 0.3762], ["Si", 0.1182, 0.8785, 0.3786], ["Si", 0.3758, 0.6226, 0.3788], ["Si", 0.6228, 0.3779, 0.3848], ["Si", 0.8738, 0.1373, 0.3824], ["Si", 0.6204, 0.8794, 0.3815], ["Si", 0.8617, 0.6303, 0.376], ["Si", 0.0006, 0.2555, 0.3376], ["Si", 0.2474, 0.9971, 0.3352], ["Si", 0.9962, 0.7514, 0.3365], ["Si", 0.2507, 0.5, 0.3367], ["Si", 0.5039, 0.2519, 0.3385], ["Si", 0.7508, 0.0039, 0.3396], ["Si", 0.5006, 0.7517, 0.337], ["Si", 0.7431, 0.4959, 0.3366], ["Si", 0.125, 0.125, 0.294], ["Si", 0.375, 0.375, 0.294], ["Si", 0.125, 0.625, 0.294], ["Si", 0.375, 0.875, 0.294], ["Si", 0.625, 0.125, 0.294], ["Si", 0.875, 0.375, 0.294], ["Si", 0.625, 0.625, 0.294], ["Si", 0.875, 0.875, 0.294], ["Si", 0.0, 0.0, 0.252], ["Si", 0.25, 0.25, 0.252], ["Si", 0.0, 0.5, 0.252], ["Si", 0.25, 0.75, 0.252], ["Si", 0.5, 0.0, 0.252], ["Si", 0.75, 0.25, 0.252], ["Si", 0.5, 0.5, 0.252], ["Si", 0.75, 0.75, 0.252], ["Si", 0.125, 0.375, 0.21], ["Si", 0.375, 0.125, 0.21], ["Si", 0.125, 0.875, 0.21], ["Si", 0.375, 0.625, 0.21], ["Si", 0.625, 0.375, 0.21], ["Si", 0.875, 0.125, 0.21], ["Si", 0.625, 0.875, 0.21], ["Si", 0.875, 0.625, 0.21], ["Si", 0.0, 0.25, 0.168], ["Si", 0.25, 0.0, 0.168], ["Si", 0.0, 0.75, 0.168], ["Si", 0.25, 0.5, 0.168], ["Si", 0.5, 0.25, 0.168], ["Si", 0.75, 0.0, 0.168], ["Si", 0.5, 0.75, 0.168], ["Si", 0.75, 0.5, 0.168], ["Si", 0.125, 0.125, 0.126], ["Si", 0.375, 0.375, 0.126], ["Si", 0.125, 0.625, 0.126], ["Si", 0.375, 0.875, 0.126], ["Si", 0.625, 0.125, 0.126], ["Si", 0.875, 0.375, 0.126], ["Si", 0.625, 0.625, 0.126], ["Si", 0.875, 0.875, 0.126], ["Si", 0.0039, 0.0012, 0.0834], ["Si", 0.2458, 0.2509, 0.0837], ["Si", 0.9982, 0.503, 0.0843], ["Si", 0.2558, 0.7426, 0.0821], ["Si", 0.5014, 0.0009, 0.0853], ["Si", 0.7525, 0.2454, 0.0838], ["Si", 0.4994, 0.5025, 0.0839], ["Si", 0.7535, 0.7428, 0.0876], ["Si", 0.1227, 0.3818, 0.042], ["Si", 0.3729, 0.1225, 0.0437], ["Si", 0.1247, 0.8682, 0.0425], ["Si", 0.3879, 0.6241, 0.0363], ["Si", 0.6233, 0.373, 0.045], ["Si", 0.8836, 0.1283, 0.04], ["Si", 0.6344, 0.87, 0.0491], ["Si", 0.8649, 0.6204, 0.043], ["Si", 0.9745, 0.2897, 0.999], ["Si", 0.2775, 0.9693, 0.0044], ["Si", 0.9766, 0.7594, 0.0037], ["Si", 0.2717, 0.4745, 0.9992], ["Si", 0.4796, 0.2678, 0.0051], ["Si", 0.7786, 0.9653, 0.0083], ["Si", 0.5078, 0.7815, 0.9993], ["Si", 0.7487, 0.485, 0.0003], ["O", 0.1761, 0.0113, 0.8838], ["O", 0.2265, 0.5055, 0.9514], ["O", 0.937, 0.7619, 0.7257], ["O", 0.8898, 0.3687, 0.8467], ["O", 0.3819, 0.8908, 0.5427], ["O", 0.1347, 0.1324, 0.4328], ["O", 0.0722, 0.9165, 0.6739], ["Si", 0.7507, 0.8219, 0.5111], ["Ta", 0.4564, 0.4564, 0.7999], ["O", 0.641, 0.9502, 0.6748], ["Ta", 0.3114, 0.4087, 0.8972], ["O", 0.7561, 0.6113, 0.8796], ["Si", 0.4569, 0.2119, 0.6606], ["O", 0.4031, 0.0717, 0.7727], ["O", 0.7621, 0.2262, 0.5572], ["O", 0.8401, 0.9332, 0.5272], ["Si", 0.172, 0.1552, 0.8706], ["O", 0.8848, 0.3965, 0.4353], ["O", 0.88, 0.8681, 0.9893], ["O", 0.0084, 0.679, 0.8714], ["Ta", 0.2235, 0.0067, 0.6667], ["Si", 0.8009, 0.6784, 0.6393], ["Ta", 0.1004, 0.6657, 0.5027], ["Ta", 0.6491, 0.1211, 0.581], ["O", 0.4938, 0.6211, 0.7861], ["O", 0.0457, 0.0757, 0.5395], ["O", 0.0747, 0.2789, 0.5909], ["O", 0.4482, 0.477, 0.4688], ["O", 0.5926, 0.0215, 0.8163], ["O", 0.2227, 0.9906, 0.7267], ["O", 0.8563, 0.9742, 0.7069], ["O", 0.885, 0.5849, 0.8001], ["O", 0.6702, 0.5381, 0.9619], ["O", 0.2155, 0.7262, 0.4622], ["Si", 0.6825, 0.0696, 0.8504], ["O", 0.5306, 0.2848, 0.6961], ["Si", 0.2559, 0.9222, 0.9128], ["O", 0.8215, 0.103, 0.8391], ["Si", 0.6335, 0.8841, 0.6304], ["O", 0.0489, 0.3432, 0.7863], ["O", 0.5616, 0.1896, 0.6235], ["O", 0.0016, 0.6027, 0.4564], ["O", 0.5246, 0.8562, 0.7637], ["O", 0.5159, 0.6481, 0.8988], ["O", 0.7782, 0.7935, 0.463], ["Ta", 0.1859, 0.3351, 0.6333], ["Ta", 0.8952, 0.5512, 0.8544], ["O", 0.2407, 0.2504, 0.903], ["Si", 0.9424, 0.8632, 0.6884], ["O", 0.7515, 0.3786, 0.9091], ["O", 0.2128, 0.267, 0.5277], ["O", 0.028, 0.2048, 0.8692], ["O", 0.8345, 0.5831, 0.603], ["Ta", 0.1135, 0.633, 0.9148], ["O", 0.2276, 0.2506, 0.7399], ["Si", 0.983, 0.9623, 0.5132], ["O", 0.7513, 0.1853, 0.6898], ["O", 0.0173, 0.5351, 0.7368], ["O", 0.5775, 0.4667, 0.845], ["O", 0.2232, 0.4957, 0.6114], ["O", 0.2269, 0.5515, 0.8782], ["O", 0.3872, 0.8693, 0.0016], ["O", 0.5482, 0.2166, 0.9634], ["O", 0.7199, 0.9786, 0.602], ["Ta", 0.2292, 0.1094, 0.7688], ["O", 0.5, 0.9, 0.6112], ["Ta", 0.917, 0.3125, 0.9066], ["O", 0.8052, 0.2363, 0.7706], ["O", 0.9804, 0.5888, 0.5386], ["O", 0.6104, 0.865, 0.5188], ["Ta", 0.8533, 0.6127, 0.7384], ["O", 0.3719, 0.4743, 0.5504], ["Si", 0.8412, 0.5787, 0.5526], ["O", 0.565, 0.8026, 0.9532], ["Ta", 0.9351, 0.2149, 0.8066], ["Ta", 0.6224, 0.4994, 0.9011], ["Si", 0.2989, 0.5784, 0.5775], ["O", 0.3582, 0.3828, 0.843], ["O", 0.5948, 0.7826, 0.8365], ["O", 0.4795, 0.0112, 0.4713], ["O", 0.2695, 0.9075, 0.6192], ["O", 0.6682, 0.7416, 0.6296], ["O", 0.3906, 0.0841, 0.6724], ["Ta", 0.5474, 0.8136, 0.893], ["Ta", 0.1432, 0.4169, 0.7446], ["O", 0.2389, 0.1605, 0.827], ["O", 0.2499, 0.9976, 0.9561], ["O", 0.5473, 0.3381, 0.7733], ["O", 0.2008, 0.7847, 0.9171], ["O", 0.7832, 0.4516, 0.5341], ["O", 0.3682, 0.8668, 0.4261], ["Si", 0.8186, 0.314, 0.5196], ["O", 0.889, 0.7976, 0.6467], ["O", 0.8238, 0.1715, 0.9317], ["O", 0.3547, 0.3011, 0.6394], ["O", 0.6347, 0.0694, 0.7415], ["O", 0.319, 0.2795, 0.4547], ["O", 0.1312, 0.3898, 0.6843], ["O", 0.9709, 0.9965, 0.465], ["O", 0.0276, 0.2677, 0.9526], ["O", 0.0523, 0.8317, 0.5168], ["Si", 0.4934, 0.9551, 0.517], ["O", 0.1616, 0.1553, 0.6522], ["O", 0.3791, 0.6928, 0.5972], ["O", 0.7498, 0.4455, 0.7334], ["O", 0.7639, 0.6975, 0.5375], ["O", 0.7499, 0.264, 0.4778], ["O", 0.9914, 0.4763, 0.9079], ["O", 0.3975, 0.9004, 0.8952], ["Si", 0.7266, 0.0423, 0.7014], ["O", 0.046, 0.1018, 0.7842], ["Ta", 0.6621, 0.1283, 0.9312], ["Si", 0.0776, 0.2247, 0.5434], ["Si", 0.3756, 0.8421, 0.5913], ["O", 0.1856, 0.4947, 0.4887], ["O", 0.965, 0.2917, 0.5186], ["O", 0.2907, 0.4744, 0.7688], ["Si", 0.5324, 0.0029, 0.7713], ["O", 0.2099, 0.6564, 0.548], ["O", 0.6661, 0.9695, 0.8915], ["O", 0.0302, 0.68, 0.9651], ["O", 0.8599, 0.386, 0.988], ["O", 0.7123, 0.6998, 0.764], ["O", 0.6182, 0.1816, 0.8766], ["O", 0.7983, 0.6058, 0.6823], ["O", 0.6844, 0.0084, 0.9723], ["Si", 0.5875, 0.7389, 0.7873], ["Ta", 0.6775, 0.2961, 0.7318], ["O", 0.5314, 0.0812, 0.5428], ["Ta", 0.311, 0.3974, 0.4997], ["O", 0.3675, 0.3598, 0.9919], ["O", 0.6197, 0.6266, 0.438], ["O", 0.4691, 0.4175, 0.9182]]}, "structure_after_r2scan": {"lattice_angstrom": [[10.88, 0.0, 0.0], [0.0, 10.88, 0.0], [0.0, 0.0, 32.375]], "sites_fractional": [["Si", 0.0264, 0.037, 0.4183], ["Si", 0.2369, 0.2337, 0.414], ["Si", 0.9782, 0.5082, 0.4159], ["Si", 0.2627, 0.7678, 0.4148], ["Si", 0.4646, 0.9806, 0.4188], ["Si", 0.7827, 0.2927, 0.4252], ["Si", 0.5125, 0.5266, 0.4234], ["Si", 0.7217, 0.7298, 0.4187], ["Si", 0.1247, 0.3867, 0.3794], ["Si", 0.3735, 0.1243, 0.3743], ["Si", 0.1171, 0.8795, 0.3779], ["Si", 0.3749, 0.6238, 0.3773], ["Si", 0.6224, 0.3785, 0.3837], ["Si", 0.8741, 0.1388, 0.381], ["Si", 0.6226, 0.8826, 0.3804], ["Si", 0.862, 0.6314, 0.374], ["Si", 0.0019, 0.2564, 0.3367], ["Si", 0.2472, 0.9968, 0.3345], ["Si", 0.9974, 0.7521, 0.3354], ["Si", 0.2514, 0.5003, 0.3356], ["Si", 0.5047, 0.2528, 0.3372], ["Si", 0.7523, 0.0048, 0.3383], ["Si", 0.5015, 0.753, 0.3364], ["Si", 0.7433, 0.4955, 0.3356], ["Si", 0.125, 0.125, 0.294], ["Si", 0.375, 0.375, 0.294], ["Si", 0.125, 0.625, 0.294], ["Si", 0.375, 0.875, 0.294], ["Si", 0.625, 0.125, 0.294], ["Si", 0.875, 0.375, 0.294], ["Si", 0.625, 0.625, 0.294], ["Si", 0.875, 0.875, 0.294], ["Si", 0.0, 0.0, 0.252], ["Si", 0.25, 0.25, 0.252], ["Si", 0.0, 0.5, 0.252], ["Si", 0.25, 0.75, 0.252], ["Si", 0.5, 0.0, 0.252], ["Si", 0.75, 0.25, 0.252], ["Si", 0.5, 0.5, 0.252], ["Si", 0.75, 0.75, 0.252], ["Si", 0.125, 0.375, 0.21], ["Si", 0.375, 0.125, 0.21], ["Si", 0.125, 0.875, 0.21], ["Si", 0.375, 0.625, 0.21], ["Si", 0.625, 0.375, 0.21], ["Si", 0.875, 0.125, 0.21], ["Si", 0.625, 0.875, 0.21], ["Si", 0.875, 0.625, 0.21], ["Si", 0.0, 0.25, 0.168], ["Si", 0.25, 0.0, 0.168], ["Si", 0.0, 0.75, 0.168], ["Si", 0.25, 0.5, 0.168], ["Si", 0.5, 0.25, 0.168], ["Si", 0.75, 0.0, 0.168], ["Si", 0.5, 0.75, 0.168], ["Si", 0.75, 0.5, 0.168], ["Si", 0.125, 0.125, 0.126], ["Si", 0.375, 0.375, 0.126], ["Si", 0.125, 0.625, 0.126], ["Si", 0.375, 0.875, 0.126], ["Si", 0.625, 0.125, 0.126], ["Si", 0.875, 0.375, 0.126], ["Si", 0.625, 0.625, 0.126], ["Si", 0.875, 0.875, 0.126], ["Si", 0.0056, 0.9987, 0.0828], ["Si", 0.249, 0.2476, 0.0832], ["Si", 0.0006, 0.5004, 0.0838], ["Si", 0.2571, 0.742, 0.0817], ["Si", 0.5027, 0.999, 0.0849], ["Si", 0.7541, 0.2435, 0.0835], ["Si", 0.5012, 0.5008, 0.0837], ["Si", 0.7548, 0.741, 0.0868], ["Si", 0.1259, 0.3783, 0.0411], ["Si", 0.3754, 0.1189, 0.0418], ["Si", 0.1275, 0.8662, 0.0408], ["Si", 0.3891, 0.6212, 0.0356], ["Si", 0.6257, 0.3719, 0.0444], ["Si", 0.8834, 0.1242, 0.0388], ["Si", 0.6348, 0.8682, 0.0479], ["Si", 0.8682, 0.6178, 0.0418], ["Si", 0.978, 0.284, 0.9988], ["Si", 0.281, 0.9649, 0.0019], ["Si", 0.9799, 0.7554, 0.0021], ["Si", 0.2766, 0.4692, 0.9985], ["Si", 0.4839, 0.2656, 0.0043], ["Si", 0.781, 0.9593, 0.0064], ["Si", 0.5096, 0.7764, 0.9985], ["Si", 0.7548, 0.4793, 0.9994], ["O", 0.1896, 0.0002, 0.8794], ["O", 0.2312, 0.5007, 0.9502], ["O", 0.9434, 0.7538, 0.7223], ["O", 0.9014, 0.355, 0.844], ["O", 0.3858, 0.8909, 0.5394], ["O", 0.1357, 0.1336, 0.4306], ["O", 0.0749, 0.9123, 0.6699], ["Si", 0.7521, 0.8199, 0.5074], ["Ta", 0.4663, 0.4473, 0.7996], ["O", 0.6429, 0.946, 0.6718], ["Ta", 0.3173, 0.4016, 0.8971], ["O", 0.7623, 0.6033, 0.8761], ["Si", 0.4608, 0.2091, 0.6571], ["O", 0.4062, 0.0589, 0.7689], ["O", 0.7667, 0.225, 0.5544], ["O", 0.8393, 0.9324, 0.524], ["Si", 0.1821, 0.1452, 0.8681], ["O", 0.8862, 0.3994, 0.4326], ["O", 0.8821, 0.8627, 0.9868], ["O", 0.0148, 0.6663, 0.8688], ["Ta", 0.2273, 0.0032, 0.6632], ["Si", 0.8049, 0.6722, 0.6368], ["Ta", 0.1034, 0.6659, 0.4996], ["Ta", 0.6565, 0.1174, 0.5785], ["O", 0.4998, 0.6126, 0.7846], ["O", 0.045, 0.0766, 0.5367], ["O", 0.0764, 0.2792, 0.5882], ["O", 0.4482, 0.4796, 0.4657], ["O", 0.5953, 0.0187, 0.8144], ["O", 0.2255, 0.9841, 0.7229], ["O", 0.8591, 0.9655, 0.7034], ["O", 0.8904, 0.5715, 0.7979], ["O", 0.679, 0.528, 0.9591], ["O", 0.2202, 0.7298, 0.4605], ["Si", 0.6863, 0.0599, 0.8493], ["O", 0.536, 0.2805, 0.6925], ["Si", 0.2626, 0.9138, 0.9114], ["O", 0.8247, 0.094, 0.8365], ["Si", 0.6392, 0.8801, 0.6275], ["O", 0.0535, 0.3325, 0.7832], ["O", 0.5645, 0.1864, 0.6197], ["O", 0.009, 0.6055, 0.4521], ["O", 0.5339, 0.8471, 0.7618], ["O", 0.5253, 0.6385, 0.8957], ["O", 0.7864, 0.7887, 0.4599], ["Ta", 0.1895, 0.3327, 0.6305], ["Ta", 0.9017, 0.5392, 0.8524], ["O", 0.249, 0.241, 0.9003], ["Si", 0.9472, 0.8559, 0.6853], ["O", 0.7642, 0.372, 0.9047], ["O", 0.2129, 0.2666, 0.5244], ["O", 0.0366, 0.191, 0.8674], ["O", 0.8366, 0.5796, 0.5995], ["Ta", 0.1189, 0.6249, 0.9135], ["O", 0.2317, 0.2408, 0.7369], ["Si", 0.983, 0.9624, 0.5106], ["O", 0.7549, 0.1774, 0.6877], ["O", 0.021, 0.5261, 0.7341], ["O", 0.5869, 0.4545, 0.8426], ["O", 0.2278, 0.4939, 0.6092], ["O", 0.2336, 0.5431, 0.8769], ["O", 0.3904, 0.866, 0.9941], ["O", 0.5593, 0.2161, 0.963], ["O", 0.7265, 0.9738, 0.5992], ["Ta", 0.2319, 0.1003, 0.7661], ["O", 0.5073, 0.8959, 0.6068], ["Ta", 0.9295, 0.3001, 0.9056], ["O", 0.8112, 0.2295, 0.7679], ["O", 0.9776, 0.5907, 0.5336], ["O", 0.6103, 0.8628, 0.5106], ["Ta", 0.8596, 0.6046, 0.7362], ["O", 0.3751, 0.4736, 0.5475], ["Si", 0.84, 0.5786, 0.5491], ["O", 0.5733, 0.7871, 0.9523], ["Ta", 0.9384, 0.2053, 0.805], ["Ta", 0.6325, 0.491, 0.9002], ["Si", 0.3017, 0.5762, 0.5748], ["O", 0.3642, 0.3787, 0.8421], ["O", 0.6011, 0.7766, 0.8351], ["O", 0.474, 0.0167, 0.4683], ["O", 0.2754, 0.9041, 0.6159], ["O", 0.6728, 0.7373, 0.6272], ["O", 0.3942, 0.0808, 0.6684], ["Ta", 0.5561, 0.8052, 0.8929], ["Ta", 0.1499, 0.4087, 0.7429], ["O", 0.2456, 0.1544, 0.8238], ["O", 0.2479, 0.9937, 0.9534], ["O", 0.5518, 0.3276, 0.7708], ["O", 0.2059, 0.7767, 0.9141], ["O", 0.7823, 0.4517, 0.5302], ["O", 0.3718, 0.8662, 0.4223], ["Si", 0.8203, 0.3138, 0.5167], ["O", 0.8945, 0.7902, 0.6435], ["O", 0.8306, 0.1645, 0.93], ["O", 0.3587, 0.2976, 0.6352], ["O", 0.6388, 0.0606, 0.7395], ["O", 0.3219, 0.2802, 0.4516], ["O", 0.138, 0.3841, 0.6821], ["O", 0.9699, 0.9988, 0.4625], ["O", 0.0345, 0.2596, 0.9522], ["O", 0.0533, 0.8324, 0.5136], ["Si", 0.496, 0.9554, 0.513], ["O", 0.1662, 0.1505, 0.6474], ["O", 0.3843, 0.6908, 0.5932], ["O", 0.7548, 0.438, 0.7298], ["O", 0.7603, 0.697, 0.5349], ["O", 0.7525, 0.2635, 0.4748], ["O", 0.0005, 0.465, 0.9055], ["O", 0.4058, 0.8908, 0.8952], ["Si", 0.7296, 0.0348, 0.6994], ["O", 0.0499, 0.0928, 0.7815], ["Ta", 0.668, 0.1232, 0.9307], ["Si", 0.0784, 0.2254, 0.5406], ["Si", 0.381, 0.84, 0.5877], ["O", 0.1888, 0.4949, 0.4853], ["O", 0.9669, 0.2934, 0.5155], ["O", 0.2959, 0.4651, 0.7667], ["Si", 0.5372, 0.9937, 0.7697], ["O", 0.21, 0.6532, 0.5458], ["O", 0.673, 0.9601, 0.8894], ["O", 0.0329, 0.6764, 0.9627], ["O", 0.8645, 0.3801, 0.9855], ["O", 0.7185, 0.6904, 0.7624], ["O", 0.6236, 0.172, 0.8757], ["O", 0.8041, 0.599, 0.6797], ["O", 0.6882, 0.9964, 0.9688], ["Si", 0.5943, 0.73, 0.7866], ["Ta", 0.6813, 0.2893, 0.7295], ["O", 0.5418, 0.0775, 0.5395], ["Ta", 0.3139, 0.3973, 0.4968], ["O", 0.3727, 0.3558, 0.9877], ["O", 0.6197, 0.629, 0.4349], ["O", 0.4787, 0.4092, 0.915]]}, "definitions": "The barrier for holes is the channel's valence edge less the insulator's, and that for electrons is the insulator's conduction edge less the channel's. By our own rule, the glass's valence edge passes over one filled level for every 20 anions, which in oxides usually puts it 0.2 to 0.7 eV under the highest, and with nitrogen can put it further. Its conduction edge passes over up to as many empty levels that are spread over fewer than ten atoms.", "run_times": ["r²SCAN and HSE06 on the channel's crystal in our DFT code (8 atoms): 26 s on 16 vCPUs (Intel Xeon).", "melt, quench and vibrations of the glass with PET-MAD, 6 runs (104 atoms): 1,718 to 2,191 s each on 4 vCPUs (AMD EPYC).", "r²SCAN relaxation of the glass in our DFT code, 6 runs (104 atoms): 182 to 539 s each on 16 vCPUs (AMD EPYC, Intel Xeon).", "levels of the glass in our DFT code, once with HSE06 and twice with dielectric-dependent PBE0, 6 runs (104 atoms): 229 to 577 s each on 16 vCPUs (AMD EPYC, Intel Xeon).", "melt and quench of the insulator on the channel with PET-MAD, 10 runs (221 atoms): 618 to 1,160 s each on 16 vCPUs (AMD EPYC, Intel Xeon).", "r²SCAN relaxation of the stack in our DFT code, 10 runs (221 atoms): 90 to 298 s each on 16 vCPUs (AMD EPYC, Intel Xeon)."]}